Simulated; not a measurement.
{"material": "amorphous SiO₂/largely crystalline HfO₂ with an oxide layer of Na", "family": "dipole layers between amorphous silica and largely crystalline hafnia", "design": {"dopant": "Na", "codopant": null, "share": 50}, "added_cations_1e14_per_cm2": {"Na": 7.26}, "method": "Learned potentials made this structure. NEP89 quenched the two films, and PET-MAD relaxed them, and then, with every mass set to 25 u, melted the middle of the stack at 5000 K, held it at 3200 K for 4.5 ps, cooled it to 1400 K in 9 ps and then to 100 K, and relaxed it. r²SCAN at 500 eV (PAW, Γ point, dipole correction) then relaxed it for up to 12 steps, towards 0.12 eV/Å. Atoms tagged 0 stayed where the potentials put them, and those tagged 2 moved as one body. The undoped stacks' and crystalline oxides' values were calculated beforehand in the DFT code, with the same PAW files. A threshold shift is the vacuum step of a blank, which is the same stack with a layer of HfO₂, less this stack's.", "check_against_measurements": "This method missed its check: for six elements, differences between mean shifts were 0.32 V off, where 0.25 was allowed and predicting no change gives 0.44. That supports a large change's direction, and not its size. The other quantities are unchecked. No measured shift was compared for Na.", "limits": "There is no silicon channel, gate metal or fixed charge, and the layer was put at the interface by hand. The potentials have no explicit long-range electrostatics. PET-MAD's energies favour large dipoles more than r²SCAN's do, so it probably exaggerates differences between layers. The slab's free faces can set its gap. The melt's height is fixed by an assumed volume for each oxide, which the added thickness mostly repeats.", "note": "This is one small glass. Its step scatters from glass to glass by 0.6 to 1.2 V, depending on the layer, so only the mean of many is a prediction. A state's shares are as the DFT code divides it among the atoms, and another division would give other shares.", "zero_of_the_shifts": "The blank only adds HfO₂ to HfO₂, which should shift nothing, yet its vacuum step lies 0.26 ± 0.05 V from that of the stack with no layer, for an unknown cause. So the zero of these shifts is unsure by about that much, and those from the blank were mostly more negative than the measured ones.", "threshold_shift_of_all_cells_V": {"mean": -1.595, "standard_error": 0.097, "cells": 127, "mean_from_the_stack_with_no_layer": -1.33}, "r2SCAN": {"vacuum_step_hafnia_less_silica_eV": -1.217, "slab_gap_eV": 2.984, "highest_filled_state_shares": {"Si": 0.05, "O": 0.94, "Hf": 0.0, "Na": 0.01}, "lowest_empty_state_shares": {"Si": 0.0, "O": 0.4, "Hf": 0.59, "Na": 0.0}, "threshold_shift_V": -0.389, "largest_force_left_eV_per_angstrom": 0.065, "dopants": {"Na": {"effective_coordination_number": 4.07, "oxygen_bond_angstrom": 2.339, "share_of_its_oxygens_on_Si": 0.75, "share_of_its_oxygens_on_Hf": 0.53}}, "Si_O_Si_bridges": 41, "oxygens_on_one_Si": 15, "O_O_bonds": 0}, "structure_from_the_learned_potentials": {"cell_angstrom": [10.5, 10.5, 28.0], "elements": "Si Si O O Si O O Si O Si Si Si O O O O Si Si O O O O Si O O O O O Si O Si O O O O O Si O Si O Si O O O O O O O O O Si O Si Si Si Si O Si O O O O O Si Si O O O O O O Si O Hf O Hf O O O O O O O O O Hf O Hf Hf O O O O O O Hf Hf O Hf Hf O O O O O O Hf Hf O Hf Hf Hf O O Hf O Hf O O Hf O Hf O O Hf Hf O Hf O O O O O O Hf O O O O Hf O Hf O O Na O Na Na Na O O Na Na Na Na O", "tags": "011000010001101000101101010110100101011010111000000101110001111011010101222121111121211212211212111121122221112122212222222212112221112211221111111111111111", "positions_angstrom": [[4.136, 7.156, 6.237], [8.208, 8.267, 12.58], [8.38, 8.165, 14.202], [8.192, 3.64, 8.556], [0.783, 10.255, 5.889], [3.46, 0.611, 8.922], [5.888, 6.121, 8.456], [4.474, 6.227, 11.64], [10.328, 5.417, 7.834], [1.398, 2.364, 6.383], [1.23, 7.497, 5.808], [4.58, 6.483, 14.58], [8.32, 6.702, 12.071], [1.045, 3.868, 5.959], [1.627, 1.96, 10.089], [9.166, 0.664, 8.754], [3.33, 0.616, 7.314], [4.938, 7.411, 8.853], [4.862, 6.994, 13.005], [4.761, 0.127, 6.775], [7.718, 3.092, 15.309], [6.88, 2.795, 10.572], [5.347, 4.935, 7.434], [1.537, 9.26, 15.772], [4.253, 4.158, 8.343], [6.923, 8.994, 12.06], [7.31, 9.97, 6.99], [1.306, 6.072, 9.651], [9.274, 5.384, 12.298], [4.71, 5.647, 6.118], [8.392, 3.227, 10.107], [0.608, 2.029, 7.764], [0.932, 1.259, 5.254], [0.508, 10.284, 10.03], [3.703, 7.352, 7.796], [5.414, 4.917, 11.39], [5.804, 9.42, 7.059], [4.125, 2.739, 10.478], [6.457, 2.516, 16.106], [8.168, 1.87, 6.609], [0.137, 1.335, 9.361], [9.794, 10.191, 6.486], [4.656, 6.784, 19.194], [9.575, 9.013, 11.958], [1.366, 8.09, 11.238], [0.265, 6.257, 5.365], [1.03, 7.616, 7.438], [5.348, 8.243, 5.991], [2.071, 10.156, 6.908], [5.714, 8.797, 8.562], [7.937, 3.423, 6.982], [9.714, 2.346, 10.343], [8.584, 0.428, 7.233], [0.048, 8.897, 10.657], [3.138, 1.425, 10.337], [1.489, 6.47, 11.217], [6.418, 3.913, 6.805], [10.377, 4.962, 6.272], [2.784, 7.264, 5.381], [4.68, 7.344, 10.441], [0.33, 5.804, 12.102], [8.727, 4.574, 10.979], [3.764, 9.998, 14.391], [0.256, 6.779, 8.603], [5.451, 3.251, 11.245], [1.87, 4.082, 19.0], [2.973, 2.084, 6.684], [9.857, 7.79, 9.53], [0.846, 8.879, 5.038], [2.903, 5.863, 11.663], [8.918, 4.305, 6.027], [3.106, 9.104, 15.57], [3.45, 0.339, 22.898], [10.07, 7.336, 21.434], [5.936, 2.087, 21.134], [5.581, 5.125, 18.042], [5.934, 5.586, 21.141], [3.612, 5.351, 17.203], [2.873, 2.46, 14.265], [6.928, 1.661, 17.478], [3.112, 2.291, 17.016], [3.581, 7.566, 15.25], [0.685, 9.085, 21.142], [5.496, 3.774, 16.475], [0.683, 5.587, 21.147], [8.738, 5.564, 18.738], [6.965, 9.594, 18.614], [2.157, 2.087, 22.526], [7.588, 7.623, 16.069], [8.699, 3.835, 22.903], [8.66, 2.092, 20.938], [9.554, 0.461, 19.177], [9.133, 8.641, 16.903], [3.412, 2.094, 20.942], [4.576, 0.253, 19.195], [10.07, 3.836, 21.431], [2.904, 2.46, 18.933], [9.675, 7.317, 19.309], [9.607, 3.997, 15.651], [8.634, 2.325, 18.688], [5.935, 9.086, 21.139], [9.312, 5.607, 16.747], [7.315, 4.064, 18.621], [3.411, 9.084, 20.945], [3.448, 3.836, 22.9], [8.657, 5.586, 20.946], [2.156, 5.585, 22.531], [5.71, 10.452, 17.41], [5.551, 1.34, 15.388], [2.914, 9.48, 18.91], [2.156, 9.085, 22.529], [4.189, 1.318, 13.627], [8.699, 0.339, 22.893], [8.697, 7.336, 22.904], [7.405, 9.085, 22.527], [1.984, 7.676, 18.667], [10.073, 0.337, 21.426], [6.258, 3.835, 22.952], [3.408, 5.586, 20.944], [7.407, 2.087, 22.523], [3.447, 7.336, 22.899], [4.823, 0.337, 21.428], [6.26, 0.338, 22.952], [1.008, 3.835, 22.958], [2.816, 5.889, 18.965], [7.405, 5.585, 22.529], [9.078, 4.697, 13.715], [2.99, 3.854, 15.757], [1.01, 0.337, 22.952], [1.007, 7.338, 22.962], [6.257, 7.337, 22.955], [1.071, 4.201, 15.583], [1.876, 0.593, 18.904], [6.37, 9.117, 16.072], [4.819, 3.836, 21.427], [8.659, 9.082, 20.944], [3.807, 9.532, 17.035], [3.972, 5.028, 14.411], [0.685, 2.088, 21.139], [4.82, 7.334, 21.428], [4.574, 3.838, 19.304], [8.814, 9.151, 18.799], [7.125, 6.575, 17.872], [9.76, 3.88, 19.336], [5.445, 9.854, 10.704], [3.589, 0.606, 11.68], [7.614, 6.31, 9.923], [10.341, 9.299, 14.399], [5.751, 9.026, 13.904], [5.488, 2.632, 12.736], [6.066, 6.458, 15.229], [0.579, 7.411, 16.864], [6.578, 4.448, 13.899], [2.276, 3.991, 9.055], [0.945, 0.955, 16.831], [9.68, 2.488, 17.023]]}, "structure_after_r2SCAN": {"cell_angstrom": [10.5, 10.5, 28.0], "elements": "Si Si O O Si O O Si O Si Si Si O O O O Si Si O O O O Si O O O O O Si O Si O O O O O Si O Si O Si O O O O O O O O O Si O Si Si Si Si O Si O O O O O Si Si O O O O O O Si O Hf O Hf O O O O O O O O O Hf O Hf Hf O O O O O O Hf Hf O Hf Hf O O O O O O Hf Hf O Hf Hf Hf O O Hf O Hf O O Hf O Hf O O Hf Hf O Hf O O O O O O Hf O O O O Hf O Hf O O Na O Na Na Na O O Na Na Na Na O", "tags": "011000010001101000101101010110100101011010111000000101110001111011010101222121111121211212211212111121122221112122212222222212112221112211221111111111111111", "positions_angstrom": [[4.136, 7.156, 6.237], [8.003, 8.337, 12.344], [7.996, 8.148, 13.969], [8.192, 3.64, 8.556], [0.783, 10.255, 5.889], [3.46, 0.611, 8.922], [5.888, 6.121, 8.456], [4.405, 6.246, 11.632], [10.328, 5.417, 7.834], [1.398, 2.364, 6.383], [1.23, 7.497, 5.808], [4.248, 6.503, 14.52], [8.194, 6.801, 11.786], [1.045, 3.868, 5.959], [1.587, 2.004, 10.061], [9.166, 0.664, 8.754], [3.33, 0.616, 7.314], [4.938, 7.411, 8.853], [4.855, 6.979, 13.012], [4.761, 0.127, 6.775], [7.374, 3.164, 15.112], [6.84, 2.824, 10.575], [5.347, 4.935, 7.434], [1.184, 9.362, 15.523], [4.253, 4.158, 8.343], [6.764, 9.098, 11.772], [7.31, 9.97, 6.99], [1.258, 6.091, 9.689], [9.118, 5.503, 12.177], [4.71, 5.647, 6.118], [8.36, 3.234, 10.106], [0.608, 2.029, 7.764], [0.932, 1.259, 5.254], [0.506, 10.313, 10.01], [3.703, 7.352, 7.796], [5.314, 4.916, 11.386], [5.804, 9.42, 7.059], [4.076, 2.744, 10.425], [6.113, 2.587, 15.903], [8.168, 1.87, 6.609], [0.115, 1.359, 9.357], [9.794, 10.191, 6.486], [4.286, 6.882, 18.854], [9.423, 9.09, 11.862], [1.266, 8.141, 11.253], [0.265, 6.257, 5.365], [1.03, 7.616, 7.438], [5.348, 8.243, 5.991], [2.071, 10.156, 6.908], [5.714, 8.797, 8.562], [7.937, 3.423, 6.982], [9.665, 2.336, 10.355], [8.584, 0.428, 7.233], [-0.023, 8.944, 10.626], [3.08, 1.448, 10.292], [1.394, 6.525, 11.256], [6.418, 3.913, 6.805], [10.377, 4.962, 6.272], [2.784, 7.264, 5.381], [4.616, 7.332, 10.42], [0.201, 5.881, 12.124], [8.718, 4.625, 10.868], [3.46, 10.041, 14.174], [0.256, 6.779, 8.603], [5.386, 3.263, 11.212], [1.492, 4.153, 18.655], [2.973, 2.084, 6.684], [9.835, 7.821, 9.474], [0.846, 8.879, 5.038], [2.819, 5.942, 11.687], [8.918, 4.305, 6.027], [2.747, 9.156, 15.314], [3.033, 0.462, 22.599], [9.653, 7.459, 21.136], [5.519, 2.21, 20.835], [5.247, 5.318, 17.638], [5.517, 5.709, 20.843], [3.219, 5.45, 16.853], [2.596, 2.537, 13.957], [6.576, 1.738, 17.271], [2.727, 2.32, 16.704], [3.166, 7.607, 14.978], [0.268, 9.208, 20.843], [5.078, 3.786, 16.207], [0.266, 5.71, 20.849], [8.374, 5.688, 18.48], [6.577, 9.63, 18.284], [1.74, 2.21, 22.227], [7.214, 7.753, 15.86], [8.282, 3.958, 22.604], [8.242, 2.215, 20.64], [9.151, 0.565, 18.906], [8.778, 8.792, 16.6], [2.995, 2.217, 20.643], [4.187, 0.369, 18.892], [9.653, 3.959, 21.132], [2.561, 2.557, 18.622], [9.318, 7.449, 19.024], [9.265, 4.088, 15.45], [8.264, 2.428, 18.406], [5.518, 9.208, 20.84], [9.002, 5.716, 16.516], [6.942, 4.212, 18.243], [2.994, 9.207, 20.647], [3.031, 3.959, 22.602], [8.24, 5.708, 20.647], [1.739, 5.708, 22.232], [5.326, 10.527, 17.114], [5.246, 1.357, 15.219], [2.524, 9.562, 18.618], [1.739, 9.208, 22.231], [3.951, 1.363, 13.487], [8.282, 0.462, 22.594], [8.28, 7.459, 22.606], [6.988, 9.208, 22.228], [1.621, 7.746, 18.374], [9.656, 0.46, 21.127], [5.84, 3.958, 22.653], [2.99, 5.708, 20.646], [6.99, 2.21, 22.224], [3.03, 7.458, 22.6], [4.406, 0.46, 21.129], [5.843, 0.461, 22.653], [0.59, 3.958, 22.659], [2.464, 5.951, 18.64], [6.988, 5.708, 22.23], [8.737, 4.853, 13.569], [2.631, 3.9, 15.471], [0.593, 0.46, 22.654], [0.59, 7.461, 22.663], [5.84, 7.46, 22.656], [0.712, 4.228, 15.272], [1.501, 0.676, 18.613], [5.975, 9.198, 15.727], [4.402, 3.959, 21.128], [8.242, 9.205, 20.645], [3.461, 9.559, 16.773], [3.665, 5.072, 14.167], [0.268, 2.211, 20.84], [4.403, 7.457, 21.13], [4.172, 4.004, 18.972], [8.433, 9.258, 18.518], [6.824, 6.778, 17.694], [9.366, 3.992, 19.055], [5.456, 10.161, 10.436], [3.518, 0.584, 11.587], [7.795, 6.326, 9.589], [9.808, 9.489, 14.41], [5.455, 9.122, 13.531], [5.365, 2.627, 12.69], [5.591, 6.396, 15.449], [0.21, 7.497, 16.583], [6.274, 4.572, 13.757], [2.301, 4.055, 9.12], [0.664, 1.067, 16.505], [9.352, 2.543, 16.776]]}, "run_times": ["melt and quench of 2 cells with the learned potential PET-MAD, 64 runs (156 atoms): 2,113 to 5,849 s each on 4 vCPUs (AMD EPYC, Intel Xeon).", "r²SCAN relaxation, 127 runs (156 atoms): 108 to 734 s each on 16 vCPUs (AMD EPYC, Intel Xeon).", "HSE06 single point, 4 runs (156 atoms): 373 to 751 s each on 16 vCPUs (AMD EPYC, Intel Xeon)."]}